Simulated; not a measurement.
{"material": "amorphous SiO₂/largely crystalline HfO₂ with an oxide layer of 75% Ca and 25% Mg", "family": "dipole layers between amorphous silica and largely crystalline hafnia", "design": {"dopant": "Ca", "codopant": "Mg", "share": 25}, "added_cations_1e14_per_cm2": {"Ca": 5.44, "Mg": 1.81}, "method": "Learned potentials made this structure. NEP89 quenched the two films, and PET-MAD relaxed them, and then, with every mass set to 25 u, melted the middle of the stack at 5000 K, held it at 3200 K for 4.5 ps, cooled it to 1400 K in 9 ps and then to 100 K, and relaxed it. r²SCAN at 500 eV (PAW, Γ point, dipole correction) then relaxed it for up to 12 steps, towards 0.12 eV/Å. Atoms tagged 0 stayed where the potentials put them, and those tagged 2 moved as one body. The undoped stacks' and crystalline oxides' values were calculated beforehand in the DFT code, with the same PAW files. A threshold shift is the vacuum step of a blank, which is the same stack with a layer of HfO₂, less this stack's.", "check_against_measurements": "This method missed its check: for six elements, differences between mean shifts were 0.32 V off, where 0.25 was allowed and predicting no change gives 0.44. That supports a large change's direction, and not its size. The other quantities are unchecked. No measured shift was compared for Ca.", "limits": "There is no silicon channel, gate metal or fixed charge, and the layer was put at the interface by hand. The potentials have no explicit long-range electrostatics. PET-MAD's energies favour large dipoles more than r²SCAN's do, so it probably exaggerates differences between layers. The slab's free faces can set its gap. The melt's height is fixed by an assumed volume for each oxide, which the added thickness mostly repeats.", "note": "This is one small glass. Its step scatters from glass to glass by 0.6 to 1.2 V, depending on the layer, so only the mean of many is a prediction. A state's shares are as the DFT code divides it among the atoms, and another division would give other shares.", "zero_of_the_shifts": "The blank only adds HfO₂ to HfO₂, which should shift nothing, yet its vacuum step lies 0.26 ± 0.05 V from that of the stack with no layer, for an unknown cause. So the zero of these shifts is unsure by about that much, and those from the blank were mostly more negative than the measured ones.", "threshold_shift_of_all_cells_V": {"mean": -0.756, "standard_error": 0.079, "cells": 127, "mean_from_the_stack_with_no_layer": -0.495}, "r2SCAN": {"vacuum_step_hafnia_less_silica_eV": -0.219, "slab_gap_eV": 4.169, "highest_filled_state_shares": {"O": 0.95, "Si": 0.0, "Hf": 0.04, "Ca": 0.01, "Mg": 0.0}, "lowest_empty_state_shares": {"O": 0.66, "Si": 0.17, "Hf": 0.08, "Ca": 0.07, "Mg": 0.02}, "threshold_shift_V": -0.555, "largest_force_left_eV_per_angstrom": 0.102, "dopants": {"Ca": {"effective_coordination_number": 4.7, "oxygen_bond_angstrom": 2.322, "share_of_its_oxygens_on_Si": 0.5, "share_of_its_oxygens_on_Hf": 0.73}, "Mg": {"effective_coordination_number": 3.52, "oxygen_bond_angstrom": 1.957, "share_of_its_oxygens_on_Si": 0.43, "share_of_its_oxygens_on_Hf": 0.57}}, "Si_O_Si_bridges": 42, "oxygens_on_one_Si": 12, "O_O_bonds": 0}, "structure_from_the_learned_potentials": {"cell_angstrom": [10.5, 10.5, 29.0], "elements": "O O O O O O Si O O O O Si O Si O O O O O O Si Si O O O Si O O Si Si O O Si O O O Si Si O O O Si O Si O Si O O O O O Si Si Si O O Si Si O Si O Si O Si O O O Si O O O Si O O O Hf O O O Hf Hf Hf O O O Hf Hf O O O O O O O O O O O Hf O O Hf O Hf O Hf O O Hf Hf O O Hf O O Hf Hf Hf O O O O O Hf Hf Hf O O O O O O Hf O O O Hf Hf O O Hf Hf O O Ca Ca O O Ca O Mg O O Ca O Ca O Ca O Mg", "tags": "1000110101101101010001000110101111010011010010111001100011011011001000101211222212112122121222211111122121122121211221122221211112122112111222121111111111111111", "positions_angstrom": [[9.692, 5.328, 13.11], [0.661, 9.747, 8.428], [6.392, 0.08, 6.163], [7.056, 6.276, 8.053], [8.986, 10.074, 9.84], [3.607, 6.597, 12.089], [3.548, 4.322, 8.675], [9.406, 9.604, 13.925], [1.014, 5.761, 5.805], [3.797, 10.407, 11.69], [5.659, 0.771, 13.385], [2.032, 4.522, 6.104], [1.159, 10.068, 10.924], [7.411, 9.52, 10.079], [0.21, 8.219, 6.31], [7.507, 3.167, 12.005], [8.786, 9.761, 7.153], [3.41, 5.516, 9.746], [6.623, 9.384, 8.578], [3.448, 2.837, 9.322], [7.683, 5.137, 8.984], [2.776, 9.826, 10.544], [4.848, 4.446, 7.706], [6.923, 8.059, 6.228], [3.56, 4.6, 5.452], [10.25, 6.398, 9.798], [6.08, 6.789, 13.181], [0.083, 6.417, 8.217], [10.5, 9.505, 9.895], [8.781, 2.547, 8.178], [10.382, 7.921, 10.362], [10.116, 3.225, 11.552], [9.307, 0.702, 13.675], [7.791, 8.33, 11.108], [0.452, 0.403, 6.05], [8.866, 0.974, 12.132], [10.4, 6.648, 6.607], [6.131, 1.59, 6.731], [0.599, 5.532, 10.874], [8.426, 1.569, 14.756], [1.228, 3.154, 5.655], [8.924, 5.284, 14.642], [7.602, 1.926, 7.29], [0.953, 1.858, 6.616], [2.87, 8.233, 10.23], [5.069, 4.354, 6.099], [8.695, 5.875, 10.044], [6.386, 10.487, 10.866], [5.236, 4.491, 12.325], [2.431, 1.623, 7.226], [10.278, 2.245, 7.67], [8.782, 2.37, 11.341], [6.083, 3.564, 11.304], [3.51, 1.493, 8.418], [5.62, 2.829, 5.779], [5.017, 1.381, 7.884], [5.287, 0.685, 11.836], [4.737, 5.92, 13.038], [8.871, 6.285, 6.12], [3.827, 6.918, 10.49], [8.562, 2.196, 9.748], [7.275, 6.494, 6.462], [5.236, 2.206, 11.158], [0.319, 4.537, 12.17], [2.263, 4.556, 7.716], [8.531, 4.134, 8.046], [6.55, 4.446, 9.983], [10.399, 9.663, 6.983], [6.222, 5.468, 5.707], [3.064, 0.186, 9.227], [1.636, 4.152, 12.977], [7.186, 9.444, 7.042], [0.998, 9.101, 19.271], [4.014, 10.222, 23.535], [3.581, 0.29, 15.914], [9.407, 7.906, 19.381], [9.251, 2.575, 21.534], [7.511, 7.782, 23.49], [7.516, 10.224, 23.538], [5.762, 3.823, 23.118], [3.957, 1.823, 17.038], [7.513, 1.164, 22.013], [7.418, 4.737, 14.727], [5.757, 6.119, 17.997], [4.012, 2.529, 23.485], [7.508, 0.34, 17.998], [4.017, 6.409, 22.012], [9.264, 0.045, 21.724], [1.8, 5.385, 15.73], [4.011, 4.972, 23.543], [6.516, 9.292, 18.571], [2.257, 2.569, 21.533], [0.517, 4.969, 23.548], [9.259, 7.823, 21.532], [5.766, 0.046, 21.721], [7.4, 4.001, 19.26], [4.145, 3.362, 18.679], [2.343, 7.033, 17.593], [0.603, 0.284, 18.391], [7.693, 1.271, 19.804], [0.268, 3.834, 18.95], [5.766, 9.074, 23.11], [5.76, 2.572, 21.53], [9.553, 8.734, 15.988], [7.512, 4.974, 23.547], [9.061, 2.893, 19.457], [1.24, 8.28, 15.076], [0.507, 2.527, 23.488], [9.261, 3.824, 23.122], [5.688, 7.752, 19.341], [5.765, 5.293, 21.728], [4.118, 6.233, 19.962], [7.514, 6.412, 22.018], [2.362, 1.318, 18.295], [4.001, 8.843, 19.395], [2.267, 9.071, 23.11], [0.518, 6.406, 22.015], [5.51, 4.623, 19.3], [9.792, 4.28, 15.614], [2.273, 7.818, 21.526], [7.506, 2.531, 23.49], [4.021, 7.78, 23.483], [9.265, 5.297, 21.735], [2.429, 7.729, 19.424], [4.013, 1.16, 22.01], [2.582, 3.952, 14.756], [0.481, 6.645, 19.864], [7.609, 6.973, 19.896], [0.282, 1.442, 19.958], [0.522, 7.777, 23.482], [1.622, 2.594, 15.895], [2.265, 5.291, 21.725], [9.264, 9.076, 23.115], [4.27, 3.096, 15.483], [9.226, 1.853, 17.63], [0.515, 10.218, 23.541], [2.765, 7.182, 15.689], [10.14, 2.268, 15.833], [4.564, 7.981, 15.629], [2.262, 0.043, 21.722], [0.513, 1.159, 22.015], [2.263, 3.823, 23.118], [0.239, 1.412, 13.982], [5.766, 7.822, 21.526], [5.563, 9.95, 15.36], [6.269, 6.521, 15.706], [5.949, 1.285, 16.983], [7.788, 9.53, 16.21], [6.399, 2.677, 14.606], [4.003, 5.607, 14.442], [6.66, 6.89, 11.343], [8.89, 6.928, 14.881], [9.215, 9.747, 18.545], [1.814, 10.447, 14.736], [0.173, 0.033, 16.368], [0.486, 5.529, 17.574], [9.604, 7.323, 17.462], [9.397, 7.795, 12.707], [5.318, 7.252, 10.147], [1.926, 2.853, 19.504]]}, "structure_after_r2SCAN": {"cell_angstrom": [10.5, 10.5, 29.0], "elements": "O O O O O O Si O O O O Si O Si O O O O O O Si Si O O O Si O O Si Si O O Si O O O Si Si O O O Si O Si O Si O O O O O Si Si Si O O Si Si O Si O Si O Si O O O Si O O O Si O O O Hf O O O Hf Hf Hf O O O Hf Hf O O O O O O O O O O O Hf O O Hf O Hf O Hf O O Hf Hf O O Hf O O Hf Hf Hf O O O O O Hf Hf Hf O O O O O O Hf O O O Hf Hf O O Hf Hf O O Ca Ca O O Ca O Mg O O Ca O Ca O Ca O Mg", "tags": "1000110101101101010001000110101111010011010010111001100011011011001000101211222212112122121222211111122121122121211221122221211112122112111222121111111111111111", "positions_angstrom": [[9.864, 5.383, 13.06], [0.661, 9.747, 8.428], [6.392, 0.08, 6.163], [7.056, 6.276, 8.053], [9.004, 10.109, 9.804], [3.8, 6.631, 12.077], [3.548, 4.322, 8.675], [9.726, 9.637, 13.843], [1.014, 5.761, 5.805], [3.834, 10.431, 11.687], [5.761, 0.822, 13.333], [2.032, 4.522, 6.104], [1.182, 10.086, 10.918], [7.435, 9.554, 10.05], [0.21, 8.219, 6.31], [7.559, 3.126, 11.994], [8.786, 9.761, 7.153], [3.44, 5.519, 9.746], [6.623, 9.384, 8.578], [3.448, 2.837, 9.322], [7.683, 5.137, 8.984], [2.797, 9.835, 10.556], [4.848, 4.446, 7.706], [6.923, 8.059, 6.228], [3.56, 4.6, 5.452], [10.263, 6.429, 9.794], [6.372, 6.724, 12.972], [0.083, 6.417, 8.217], [10.512, 9.528, 9.903], [8.781, 2.547, 8.178], [10.378, 7.946, 10.358], [10.172, 3.277, 11.504], [9.607, 0.728, 13.576], [7.801, 8.351, 11.039], [0.452, 0.403, 6.05], [9.036, 0.973, 12.068], [10.4, 6.648, 6.607], [6.131, 1.59, 6.731], [0.661, 5.543, 10.786], [8.744, 1.627, 14.645], [1.228, 3.154, 5.655], [9.144, 5.331, 14.607], [7.602, 1.926, 7.29], [0.953, 1.858, 6.616], [2.895, 8.239, 10.271], [5.069, 4.354, 6.099], [8.692, 5.91, 10.033], [6.428, 10.525, 10.837], [5.281, 4.441, 12.339], [2.431, 1.623, 7.226], [10.278, 2.245, 7.67], [8.862, 2.383, 11.323], [6.132, 3.54, 11.314], [3.51, 1.493, 8.418], [5.62, 2.829, 5.779], [5.017, 1.381, 7.884], [5.333, 0.71, 11.809], [4.973, 5.949, 12.974], [8.871, 6.285, 6.12], [3.888, 6.933, 10.464], [8.572, 2.208, 9.742], [7.275, 6.494, 6.462], [5.265, 2.211, 11.099], [0.444, 4.566, 12.102], [2.263, 4.556, 7.716], [8.531, 4.134, 8.046], [6.574, 4.487, 10.015], [10.399, 9.663, 6.983], [6.222, 5.468, 5.707], [3.064, 0.186, 9.227], [1.805, 4.179, 12.827], [7.186, 9.444, 7.042], [1.356, 9.173, 19.031], [4.368, 10.308, 23.368], [3.869, 0.376, 15.805], [9.77, 7.978, 19.209], [9.604, 2.661, 21.366], [7.864, 7.867, 23.322], [7.87, 10.31, 23.37], [6.116, 3.908, 22.95], [4.264, 1.94, 16.871], [7.867, 1.25, 21.845], [7.649, 4.756, 14.679], [6.121, 6.228, 17.836], [4.366, 2.615, 23.317], [7.84, 0.445, 17.796], [4.37, 6.495, 21.844], [9.617, 0.131, 21.556], [2.026, 5.486, 15.485], [4.365, 5.058, 23.376], [6.835, 9.41, 18.377], [2.61, 2.654, 21.365], [0.871, 5.054, 23.38], [9.612, 7.908, 21.364], [6.119, 0.132, 21.553], [7.753, 4.099, 19.117], [4.553, 3.464, 18.478], [2.732, 6.981, 17.474], [0.966, 0.387, 18.212], [8.056, 1.321, 19.626], [0.592, 3.912, 18.813], [6.12, 9.16, 22.942], [6.113, 2.658, 21.362], [9.875, 8.868, 15.967], [7.866, 5.059, 23.38], [9.391, 2.971, 19.302], [1.524, 8.391, 15.105], [0.861, 2.612, 23.32], [9.614, 3.909, 22.954], [6.048, 7.857, 19.171], [6.119, 5.379, 21.56], [4.476, 6.326, 19.796], [7.867, 6.498, 21.85], [2.69, 1.451, 18.146], [4.338, 8.918, 19.19], [2.621, 9.157, 22.943], [0.871, 6.492, 21.847], [5.866, 4.731, 19.142], [10.051, 4.344, 15.544], [2.626, 7.904, 21.358], [7.86, 2.616, 23.323], [4.374, 7.865, 23.316], [9.619, 5.382, 21.568], [2.784, 7.791, 19.263], [4.367, 1.246, 21.842], [2.854, 4.044, 14.566], [0.828, 6.729, 19.704], [7.962, 7.076, 19.726], [0.623, 1.505, 19.792], [0.876, 7.863, 23.314], [1.931, 2.704, 15.721], [2.619, 5.376, 21.557], [9.618, 9.161, 22.948], [4.544, 3.188, 15.316], [9.558, 1.933, 17.48], [0.869, 10.304, 23.373], [3.061, 7.246, 15.574], [10.459, 2.33, 15.682], [4.857, 8.052, 15.456], [2.615, 0.128, 21.554], [0.866, 1.244, 21.847], [2.617, 3.908, 22.95], [0.538, 1.459, 13.8], [6.12, 7.907, 21.358], [5.838, 10.006, 15.279], [6.56, 6.579, 15.592], [6.282, 1.406, 16.784], [8.083, 9.646, 16.02], [6.677, 2.7, 14.581], [4.306, 5.696, 14.414], [6.777, 6.817, 11.084], [9.054, 6.967, 14.857], [9.583, 9.767, 18.191], [2.146, 10.511, 14.557], [0.522, 0.201, 16.189], [0.811, 5.575, 17.409], [9.934, 7.343, 17.332], [9.259, 7.809, 12.718], [5.345, 7.277, 10.016], [2.218, 2.935, 19.375]]}, "run_times": ["melt and quench of 2 cells with the learned potential PET-MAD, 64 runs (160 atoms): 1,933 to 5,438 s each on 4 vCPUs (AMD EPYC, Intel Xeon).", "r²SCAN relaxation, 127 runs (160 atoms): 93 to 488 s each on 16 vCPUs (AMD EPYC, Intel Xeon).", "HSE06 single point, 4 runs (160 atoms): 426 to 916 s each on 16 vCPUs (AMD EPYC, Intel Xeon)."]}